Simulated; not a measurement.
{"formula": "K2AmCl8", "space_group": "C2/m", "property": "relaxed structure and formation energy", "method": {"name": "r²SCAN+rVV10", "program": "dft", "known_error": "On compounds of Pa to Cm in our tests, with or without rVV10, it missed over 50 measured formation enthalpies by 0.07 to 0.08 eV per atom and 147 volumes by 2.2% on average."}, "notes": ["DFT took every step of the relaxation. No distortion of lower symmetry was looked for, except any that an order of spins or orbitals brings, so the crystal may be unstable against one.", "The values with spin–orbit coupling rest on a further run, with no atom moved and the spins started along c. All the others leave it out. With Pa to Cm we haven't tested the coupling's effect on the formation energy against measurement, and it can differ much between functionals and between programs.", "The hull is built from a list of measured and predicted phases of these elements, in the same method. Most of those were relaxed by a learned potential and then loosely by DFT, which in a few left the potential's cell as it was.", "In our tests the cohesive energies of Th to Cm missed by up to 1 eV per atom.", "The density takes Am's mass number as 243.", "A label such as Cl1 counts that element's sites, in the structure's order.", "The formation energy is relative to bcc K, double hcp Am (antiferromagnetic in r²SCAN+rVV10, unlike the real metal) and Cl₂ molecules.", "Our list of phases has no other structure of this formula, so none was compared.", "Nearly all the compounds of Am from which the hull is built are copies of like elements' compounds, so a missing competing phase is likelier than usual.", "A partly filled 5f shell has several states in r²SCAN, and a calculation can end in one that is up to 0.1 eV per atom above the lowest, with another gap and another ranking of the magnetic orders. In our tests against measurement, r²SCAN bound trivalent americium too weakly, by about 0.8 eV for each Am atom, and tetravalent by 0.4. So it can make americium divalent where it really isn't.", "The moments on americium are the spins alone, without the orbital moment, which opposes the spin and is usually as large or larger. The real moments on americium, and their order, may be quite different, or they may vanish.", "Americium has no stable isotope, so this crystal is radioactive.", "r²SCAN+rVV10 can choose the wrong magnetic order, or give one to a crystal that really has none."], "caution": "Some of these results are doubtful; see the notes after them.", "structure": {"cell": {"a": 10.674, "b": 8.844, "c": 7.969, "beta": 113.09}, "sites": [["K", "4i", 0.2489, 0, 0.6185], ["Am", "2a", 0, 0, 0], ["Cl", "4i", 0.2412, 0, 0.998], ["Cl", "4i", 0.4254, 0, 0.3706], ["Cl", "8j", 0.0818, 0.1936, 0.2701]], "relaxed_in": "r²SCAN+rVV10", "before_relaxation": {"source": "a guess, made by putting other elements into another crystal's structure, with its cell estimated from like compounds, by learned potentials and a fit to DFT's volumes", "space_group": "C2/m", "cell": {"a": 12.451, "b": 9.206, "c": 7.677, "beta": 118.29}, "sites": [["K", "4i", 0.2769, 0, 0.6393], ["Am", "2a", 0, 0, 0], ["Cl", "4i", 0.201, 0, 0.971], ["Cl", "4i", 0.4219, 0, 0.3718], ["Cl", "8j", 0.0937, 0.1964, 0.2781]]}}, "values": {"formation_energy_eV_per_atom": -1.738, "energy_above_hull_meV_per_atom": 72, "cohesive_energy_eV_per_atom": 3.1, "band_gap_eV": 0.79, "gap_is_direct": true, "least_direct_gap_eV": 0.79, "density_g_per_cm3": 2.9, "volume_Å3_per_atom": 31.45, "magnetic_order": "ferromagnetic", "kind_of_order_is_decided_in_this_method": false, "net_moment_μB_per_formula_unit": 5.0, "formation_energy_with_spin_orbit_eV_per_atom": -1.767, "band_gap_with_spin_orbit_eV": 0.71, "dimensions_of_bonding": 3, "is_polar": false, "nearest_neighbours_Å": {"Cl–Cl": 2.05, "Am–Cl": 2.58, "K–Cl": 3.06}, "neighbours": {"K": "7 Cl at 3.06 to 3.44 Å", "Am": "6 Cl (2 at 2.58 and 4 at 2.62 Å) [AmCl₆ octahedron, angles 82 to 98°]", "Cl1": "1 Am at 2.58 Å and 1 K at 3.06 Å", "Cl2": "1 Cl at 2.05 Å and 2 K at 3.22 and 3.44 Å", "Cl3": "1 Am at 2.62 Å and 2 K at 3.15 and 3.18 Å"}, "lowest_mixture_of_other_formulas": [{"formula": "K2AmCl5", "space_group": "Pnma", "share_of_atoms": 0.727, "formation_energy_eV_per_atom": -2.411, "structure_is_by_analogy": true}, {"formula": "Cl2", "space_group": "Cmce", "share_of_atoms": 0.273, "formation_energy_eV_per_atom": -0.207, "structure_is_from": "the Materials Project"}], "energy_above_that_mixture_meV_per_atom": 72}, "notes_on_the_results": {"notes": ["The lowest orders that were compared lie within 1 meV per magnetic atom of each other, so in this method the crystal would order only below about 10 K, if at all, unless other pairs of spins couple more strongly.", "The magnetic order is undecided, since the lowest states are too close to rank with confidence.", "The band gap is direct, at the zone-boundary point k = (0.5, 0.5, 0). Both edges of the gap belong to the majority spin. The valence bands are as high at a point near k = (0.38, 0, −0.05), to within 0.01 eV. r²SCAN puts the filled 5f levels of americium too high and the empty ones too low, so the real gap may be much wider than r²SCAN's, as it was by 1.5 to 2 eV in our tests of three dioxides. Here k is in the reciprocal axes of the conventional cell."]}, "run_times": {"relaxation_and_ground_state": ["r²SCAN+rVV10 single point (11 atoms, 24 k-points, spin-polarised): 72 s on 4 vCPUs (Intel Xeon).", "r²SCAN+rVV10 single point, 20 runs (spin-polarised): from 8 s (11 atoms, 60 k-points, light settings) to 3.1 min (22 atoms, 72 k-points) on 16 vCPUs, summing to 13 min.", "r²SCAN+rVV10 relaxation, 4 runs (spin-polarised): from 21 s (11 atoms, 60 k-points, 2 steps) to 21 min (22 atoms, 30 k-points, 26 steps) on 16 vCPUs, summing to 27 min.", "r²SCAN+rVV10 single point with band energies, 3 runs (11 atoms, spin-polarised): from 13 s (36 k-points, bands at 17 k-points) to 48 s (144 k-points, bands at 35 k-points) on 16 vCPUs, summing to 1.8 min.", "r²SCAN+rVV10+SOC single point with band energies (11 atoms, 36 k-points, bands at 17 k-points): 93 s on 16 vCPUs (Intel Xeon).", "Together these used 12 vCPU-hours."]}}